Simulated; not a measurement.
{"formula": "CrMnIrAl", "space_group": "F-43m", "property": "optical response and colour of a metal", "method": {"name": "r²SCAN", "program": "dft", "known_error": "In our tests on 21 metals, its reflectance near 633 nm missed the measured one by 4 percentage points in the median, but by 19 to 28 in copper, TiN and AuAl₂, and in an earlier test by 38 in VN."}, "notes": ["The spectrum is that of independent particles, without local fields or spin–orbit coupling. The free electrons' damping isn't calculated, but taken as 0.1 eV. The transitions between bands are smeared by 0.1 eV, and their lifetimes, which would smooth peaks and dips, are left out.", "A reflectance is a flat surface's at normal incidence, and the colour is that of its mirror reflection in daylight. They and ε are means over polarisations. The film is free-standing and has that mean ε, and the sunlight is AM1.5G. The sphere is far smaller than the wavelength, and a value for a range is a mean over photon energy. The dip is the lowest clear local minimum from 390 to 750 nm, and its place is only rough.", "These are the figures of the magnetic order that is given, and can change much with that order. The plasma energy and colour can be far off if the moments are false.", "The lowest plasmon is taken as the first energy at which ε₁ rises through zero with an ε₂ under 2, or under 5 if that zero is sharp. The strongest peak of energy loss can lie far higher. Over 8 eV ε₁ often grazes zero, so the plasmon can be many eV wide, and another zero could have counted. Its energy hasn't been tested against measurement.", "The remaining notes are on the crystal's structure and ground state.", "r²SCAN can give a metal moments that are too large, or that the real one lacks, and can choose the wrong order."], "values": {"unscreened_plasma_energy_of_free_electrons_eV": 3.81, "lowest_plasmon_eV": 19.39, "interband_onset_eV": null, "reflectance_percent": {"450 nm": 38, "550 nm": 51, "633 nm": 53, "650 nm": 53}, "permittivity_at_633_nm": {"ε1": 8.6, "ε2": 25}, "dip_in_reflectance": {"wavelength_nm": 450, "reflectance_percent": 38}, "interband_ε2": {"0.5 eV": 9.4, "0.75 eV": 16, "1 eV": 17, "1.25 eV": 14, "1.5 eV": 16, "2 eV": 24, "3 eV": 14, "5 eV": 8.6}, "colour_CIELAB": {"L*": 76, "a*": -1, "b*": 11, "C*": 11}, "sunlight_absorbed_by_an_opaque_piece_percent": 51, "daylight_through_a_10_nm_film_percent": 23, "absorption_of_a_small_sphere_in_water_um2_per_um3": {"400 to 700 nm": 12, "700 to 1350 nm": 4.3}, "mean_interband_ε2_from_800_to_2500_nm": 15}, "structure": {"cell": {"a": 6.033}, "sites": [["Cr", "4a", 0, 0, 0], ["Mn", "4c", 0.25, 0.25, 0.25], ["Ir", "4b", 0.5, 0.5, 0.5], ["Al", "4d", 0.75, 0.75, 0.75]], "relaxed_in": "r²SCAN", "starting_structure": "a calculated one from the Open Quantum Materials Database"}, "ground_state": {"method": "r²SCAN", "program": "dft", "energy_above_hull_meV_per_atom": 0, "magnetic_order": "ferrimagnetic"}, "notes_on_the_results": {"notes": ["The mean ε₁ first rises through zero at 0.70 eV, but with an ε₂ of 20 that is too damped to count as a plasmon. The lowest zero that is sharp, or has little loss, is the plasmon at 19.39 eV.", "Up to 8 eV, the mean ε₂ of the transitions between bands has local peaks of 25 at 1.9 eV, 22 at 3.5 eV and 7.5 at 6.5 eV. It is already over 1 at 0.3 eV, the lowest energy that is looked at, so no onset is given. A clear window, in which it stays under 1 just above the plasmon, is looked for only where the plasmon lies under 5 eV.", "Between 0.5 and 5 eV, a small sphere of it in water absorbs with its most prominent peak at 2.63 eV, where its cross-section for each volume is 17 μm² per μm³ and ε is 4.0 + 12i. By 5 eV that cross-section has risen further, to 61. The sphere's plasmon needs ε₁ near −3.5 and a small ε₂."]}, "run_times": {"this_property": ["r²SCAN single point with independent-particle optics (4 atoms, 16×16×16 k-mesh, 59 bands, k·p interpolation between the k-points, spin-polarised): 74 s on 4 vCPUs (AMD EPYC)."]}}